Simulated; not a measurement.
{"material": "amorphous Si₅₆Ca₃₂Al₁₂ oxide", "nominal_atomic_percent": {"Al": 4.58, "Ca": 12.21, "O": 61.83, "Si": 21.37}, "how_its_cells_were_made": "The learned potential PET-MAD-S 1.6 cooled 6 melts of about 98 atoms (starting temperature 4000 to 4200 K) at 88 to 93 K/ps, with its pressure corrected to DFT's, to 45% of their starting temperature, and then to 300 K in a few ps. VASP, in r²SCAN+rVV10 without spin, then relaxed each glass's atoms and volume at 0 K. Springs kept the hot anions from pairing. So fast a quench leaves more disorder than a real glass has, and the composition may really crystallise or unmix.", "cell": "Number 5 of 6. One cell's values scatter about the glass's.", "atoms_in_the_cell": {"Al": 4, "Ca": 12, "O": 60, "Si": 21}, "structure": {"method": "A learned potential's quench, last relaxed in r²SCAN+rVV10 by our DFT code.", "cubic_cell_side_angstrom": 10.915, "positions_angstrom": {"Al": [[1.05, 7.84, 2.51], [5.45, 9.5, 3.4], [9.7, 5.64, 2.92], [8.18, 6.63, 0.69]], "Ca": [[7.84, 10.44, 6.28], [5.37, 6.19, 4.62], [9.35, 6.8, 6.25], [10.66, 10.67, 3.57], [1.0, 5.9, 10.5], [10.87, 9.31, 8.15], [9.14, 3.54, 0.13], [1.59, 1.25, 9.92], [3.64, 8.74, 9.33], [7.92, 3.94, 5.48], [9.17, 9.8, 0.65], [3.98, 0.22, 1.13]], "O": [[9.56, 4.58, 6.87], [6.79, 5.59, 0.73], [2.69, 9.21, 6.02], [10.14, 2.13, 5.27], [8.58, 6.53, 4.0], [3.85, 0.62, 6.24], [0.55, 2.25, 3.14], [8.63, 2.87, 8.81], [8.88, 9.19, 4.28], [4.07, 10.77, 3.58], [7.1, 0.56, 8.55], [2.5, 9.77, 0.02], [0.29, 9.11, 1.51], [2.77, 6.36, 9.05], [6.48, 8.05, 3.84], [7.35, 2.15, 6.61], [7.01, 6.0, 6.53], [4.39, 8.45, 2.37], [2.19, 5.01, 6.78], [2.08, 1.25, 1.36], [0.39, 7.92, 6.35], [2.11, 4.0, 1.93], [10.91, 10.5, 10.26], [6.02, 5.6, 9.12], [9.49, 4.01, 3.59], [1.22, 8.89, 3.93], [4.64, 6.98, 0.12], [0.12, 2.45, 7.75], [7.33, 0.83, 0.23], [10.5, 4.54, 9.39], [6.35, 10.5, 2.23], [1.26, 0.67, 5.92], [9.88, 0.13, 6.97], [0.24, 2.85, 0.5], [2.36, 6.77, 4.91], [2.27, 7.21, 1.38], [6.25, 7.93, 8.28], [9.43, 5.53, 1.19], [0.66, 8.05, 9.98], [7.64, 9.49, 9.94], [8.93, 0.45, 2.24], [8.28, 7.99, 1.85], [4.18, 5.78, 2.39], [3.75, 1.88, 10.12], [2.15, 10.52, 8.17], [0.27, 6.44, 3.07], [5.4, 1.95, 4.6], [6.96, 2.23, 2.44], [5.92, 10.28, 5.08], [4.5, 3.1, 2.44], [4.65, 4.27, 10.8], [8.37, 7.12, 9.94], [4.51, 6.19, 7.07], [8.7, 8.53, 7.67], [5.16, 10.3, 10.15], [3.77, 3.92, 8.38], [6.3, 4.31, 3.98], [3.31, 4.48, 4.34], [6.05, 2.83, 9.03], [0.79, 4.34, 4.83]], "Si": [[3.48, 4.33, 2.7], [7.76, 8.21, 8.93], [3.87, 7.19, 1.57], [7.39, 0.76, 1.91], [4.53, 3.13, 9.59], [10.73, 3.22, 4.21], [7.25, 2.16, 8.19], [6.64, 10.8, 9.96], [9.97, 3.71, 8.14], [6.01, 6.39, 7.71], [4.76, 0.49, 4.89], [1.27, 2.56, 1.68], [5.53, 5.61, 10.67], [5.81, 2.92, 3.38], [8.08, 8.03, 3.5], [3.28, 5.39, 7.91], [1.6, 8.18, 5.34], [2.1, 5.17, 5.2], [10.81, 1.34, 6.56], [0.96, 9.34, 10.91], [2.5, 10.73, 6.63]]}}, "density": {"method": "The volume that VASP's r²SCAN+rVV10 gave after the learned potential's quench.", "known_error": "It was 4% from the measured density (root mean square) in 45 oxide glasses and dense films.", "g_per_cm3": 2.73}, "thermal_conductivity": {"method": "Calculated by the harmonic theory of Allen and Feldman, in r²SCAN+rVV10 without spin, by our plane-wave PAW DFT code. That relaxed the cell's atoms again at its volume, to 0.003 eV/Å, and found its force constants by perturbation theory, at 500 eV and Γ. They were interpolated to 4×4×4 wavevectors, with the long-ranged forces of the Born charges. A mode's diffusivity sums its couplings to the others by the heat flux, and we gave that sum's delta function a Gaussian's standard deviation of 1.4 meV, which is four spacings of the lower half of the modes. The modes have Bose–Einstein statistics, and the structure is frozen at every temperature. Anharmonicity, the long free paths of sound waves, any electrons' heat and a film's interfaces are left out.", "known_error": "It usually reads low, and it failed its check on films. For about 55 bulk oxide glasses at room temperature, it gave a median 0.8 of the measured value, and 0.65 to 1.1 for eight in ten. About a quarter of those were measured as diffusivities, which we multiplied by our own heat capacities. For 19 oxide and nitride films the median was 0.8 too, but that range was 0.5 to 1.6, and it predicted the changes between one laboratory's films no better than assuming none. In–Zn and In–Ga–Zn oxides read 0.45 to 0.75, and no oxide of Hf or Zr could be checked. Other temperatures are nearly unchecked, and the cold values can be much lower still, as Si₃N₄'s was at 100 K.", "at_300_k_w_per_m_k": 0.859, "along_x_y_and_z_at_300_k_w_per_m_k": [0.871, 0.864, 0.843], "by_temperature_w_per_m_k": {"100 K": 0.462, "150 K": 0.625, "200 K": 0.732, "250 K": 0.805, "300 K": 0.859, "400 K": 0.932, "500 K": 0.977, "600 K": 1.01}}, "dielectric_response": {"method": "Perturbation theory in r²SCAN+rVV10 by our DFT code, on a shifted 2×2×2 mesh, with the ions' part from the harmonic modes at Γ. One soft mode can dominate that part in a cell.", "known_error": "These weren't themselves checked against measurements. In 356 oxide cells both constants were a median 2% above those of a method in VASP, whose static constant erred by about 25% against measured oxides. That one was 1.6 to 1.8 times too high for five of nine films with much La or Zr, and only 0.4 to 0.6 of the four highest measured constants, those of Nb₂O₅, SrTa₂O₆, LaLuO₃ and a bismuth borate.", "electronic_dielectric_constant": 2.58, "static_dielectric_constant": 9.07, "mean_born_charges_e": {"Al": 2.62, "Ca": 2.38, "O": -1.74, "Si": 3.12}}, "run_times": ["r²SCAN+rVV10 relaxation, perturbation theory with a field and Allen–Feldman sums in our DFT code (97 atoms): 410 s on 16 vCPUs (AMD EPYC)."]}